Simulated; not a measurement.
{"formula": "La5V3O7Se6", "space_group": "Pmmn", "property": "surface energy and work function", "of": {"face": "(0 1 1)", "termination": "OSe, with La at 0.12 Å beneath it as cut"}, "method": {"name": "r²SCAN on a slab", "program": "dft", "known_error": "In our r²SCAN tests on four faces of Fe and Ni, work functions were 0.25 to 1.0 eV too low, and Fe's mean surface energy matched measurement; other magnets' are untested."}, "notes": ["The slab was started in the crystal's magnetic order, and no other was tried at the face.", "The surface stress is rough: in our test on one face of a metal, it went from 0.8 to 1.9 N/m with the mesh and the thickness.", "The moments are sizes, for each element's outermost atoms, however deep those lie. Each is within a sphere whose radius is about 0.4 of its atom's shortest bond, so a change in that bond at the face changes the value by that alone.", "The cut parts a slightly buckled plane of atoms, and a face that ends in the whole plane can have very different values.", "The cut breaks 14.6 La–Se (3.23 to 3.25 Å), 2.4 La–O (2.60 Å) and 2.4 V–O (1.92 Å) bonds per nm², for the two new faces together.", "The slab is bare and stoichiometric. A learned potential (PET-OMat) chose its cut and starting positions, from which r²SCAN relaxed it, with its middle held. A reconstruction may have been missed, and no other thickness was tried.", "The remaining notes are on the crystal's structure and ground state.", "One compound that might be among its lowest competing phases, La₁₃V₇O₁₅Se₁₆ (space group Cmc2_1, with 102 atoms in its primitive cell), went uncalculated, so the energy above the hull may be too low.", "Without a U, r²SCAN can turn an insulating oxide or halide with moments into a metal.", "r²SCAN can give a metal moments that are too large, or that the real one lacks, and can choose the wrong order."], "caution": "The crystal's structure or ground state is in some doubt; see the notes after the results.", "values": {"surface_energy_J_per_m2": 0.71, "work_function_eV": 3.96, "tensile_surface_stress_averaged_over_directions_N_per_m": 0.8, "outer_atoms_move_out_from_slab_middle_A": {"O": -0.18, "Se": 0.13}, "moment_within_spheres_of_topmost_atoms_μB": {"V": 1.08}, "their_moment_within_spheres_in_the_crystal_μB": {"V": 1.12}}, "structure": {"origin_choice": 2, "cell": {"a": 3.917, "b": 18.22, "c": 10.526}, "sites": [["La", "2a", 0.25, 0.25, 0.2255], ["La", "4e", 0.25, 0.0847, 0.5906], ["La", "4e", 0.25, 0.6355, 0.0192], ["V", "2b", 0.25, 0.75, 0.3124], ["V", "4e", 0.25, 0.0572, 0.2517], ["O", "2b", 0.25, 0.75, 0.8998], ["O", "4e", 0.25, 0.1274, 0.1157], ["O", "4e", 0.25, 0.5024, 0.3944], ["O", "4e", 0.25, 0.6515, 0.2927], ["Se", "2a", 0.25, 0.25, 0.5347], ["Se", "2a", 0.25, 0.25, 0.8622], ["Se", "4e", 0.25, 0.0148, 0.8553], ["Se", "4e", 0.25, 0.6318, 0.6425]], "relaxed_in": "r²SCAN", "starting_structure": "a measured one from the Crystallography Open Database", "slab": {"atoms": 84, "thickness_A": 18.2, "surface_cell": {"a": 3.92, "b": 21.04, "gamma": 90.0}}}, "ground_state": {"method": "r²SCAN", "program": "dft", "energy_above_hull_meV_per_atom": 0, "magnetic_order": "ferromagnetic", "kind_of_order_is_decided_in_this_method": false}, "notes_on_the_results": {"notes": ["The remaining notes are on the crystal's structure and ground state.", "The magnetic order is undecided, since the lowest states are too close to rank with confidence.", "The ground state's Fermi level lies about 0.1 eV above a gap of about 0.6 eV, with 2 electrons between them for every 42 atoms."]}, "run_times": {"this_property": ["The learned potential PET-OMat, first guess at the structure, which DFT may not use (42 atoms): 8 s on 4 vCPUs (AMD EPYC).", "The learned potential PET-OMat, screening and relaxations of candidate slabs, 4 runs: from 55 s (at most 96 atoms, 1 face) to 4.3 min (at most 126 atoms, 7 faces) on 16 vCPUs (Intel Xeon), summing to 9.3 min.", "r²SCAN relaxation in a fixed cell, 4 runs (spin-polarised, cell with vacuum): from 61 s (42 atoms, 20 k-points, 6 steps) to 8.3 min (84 atoms, 20 k-points, 8 steps) on 16 vCPUs, summing to 16 min.", "r²SCAN single point, 7 runs (spin-polarised): from 51 s (42 atoms, 42 k-points, cell with vacuum) to 13 min (84 atoms, 42 k-points, cell with vacuum) on 16 vCPUs, summing to 48 min.", "Together these used 19 vCPU-hours.", "These runs were for 4 cuts of its faces together."]}}